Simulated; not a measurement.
{"formula": "Ba2Cu(AsO4)2", "space_group": "C2/m", "property": "magnetic ground state among collinear orders", "method": {"name": "r²SCAN+U (U = 3 eV on Cu)", "program": "dft", "known_error": "It can choose the wrong order, or give one to a crystal that really has none, and on three antiferromagnets of divalent Cu in our tests, r²SCAN with a U made the strongest coupling 1.3 to 1.9 times the measured one. Its competing phases and elements may have used one too. Put on one zero, their energies agreed within 0.13 meV per atom in nine of ten, but about one magnetic run in fifty ended in another state."}, "notes": ["The moments are spins alone, and a site's is that within a sphere whose radius is about 0.4 of its atom's shortest bond.", "A label such as O3 counts that element's sites, in the structure's order.", "In our tests on ten oxides and oxychlorides of divalent Cu, the gap in r²SCAN with a U missed measured ones by 0.4 eV on average, and was from 1.0 too narrow to 0.4 too wide."], "caution": "Some of these results are doubtful; see the notes after them.", "structure": {"cell": {"a": 12.419, "b": 5.327, "c": 7.09, "beta": 106.95}, "sites": [["Ba", "4i", 0.3266, 0, 0.283], ["Cu", "2a", 0, 0, 0], ["As", "4i", 0.3665, 0, 0.7977], ["O", "4i", 0.2336, 0, 0.6466], ["O", "4i", 0.4567, 0, 0.6644], ["O", "8j", 0.1216, 0.2447, 0.0509]], "relaxed_in": "r²SCAN+U (U = 3 eV on Cu)", "starting_structure": "a calculated one, made by putting other elements into a structure from the Materials Project or the Crystallography Open Database and relaxing it with the learned potential PET-OMat"}, "values": {"magnetic_order": "antiferromagnetic", "kind_of_order_is_decided_in_this_method": true, "net_moment_μB_per_formula_unit": 0.0, "site_moments_μB": {"Cu": [0.71, -0.71], "O3": [0.06, -0.06]}, "list_of_orders": [{"order": "the ground state's order (spins opposed in all of the Cu–Cu pairs at 5.33 Å, half at 6.76 Å and all at 7.09 Å)", "energy_meV_per_magnetic_atom": -9.8}, {"order": "spins opposed in all of the Cu–Cu pairs at 5.33 Å, half at 6.76 Å and none at 7.09 Å", "energy_meV_per_magnetic_atom": -9.8}, {"order": "spins opposed in none of the Cu–Cu pairs at 5.33 Å, all at 6.76 Å and all at 7.09 Å", "energy_meV_per_magnetic_atom": -0.2}, {"order": "spins opposed in none of the Cu–Cu pairs at 5.33 Å, all at 6.76 Å and none at 7.09 Å", "energy_meV_per_magnetic_atom": -0.1}, {"order": "parallel spins", "energy_meV_per_magnetic_atom": 0}]}, "ground_state": {"method": "r²SCAN+U", "program": "dft", "energy_above_hull_meV_per_atom": 3}, "notes_on_the_results": {"notes": ["By their coarse meshes of k-points, the list's energies can be several meV off.", "Spins are opposed in all of the Cu–Cu pairs at 5.33 Å and in half at 6.76 Å. The spins form alternating (1 1 −1) layers, 4.2 Å apart.", "This is the lowest state found from seven collinear starts. The list's distances and energies, per Cu, are from rougher runs with fewer k-points, on the structure relaxed from parallel spins. With the full k-points, and relaxed only where that promised a gain, this state lies 9.8 meV per Cu below parallel spins. Relaxing this order promised next to no gain, so its structure is the one to which the parallel start relaxed. The list leaves out further states, from 0.0 up.", "The electrons with a U may settle in several states, and this is the lowest that a search found in this cell."]}}